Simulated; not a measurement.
{"formula": "As2O5", "space_group": "P2_12_12_1", "property": "point defect", "of": {"defect": "S on O's site", "site": ["O", "4a", 0.2109, 0.2233, 0.2525]}, "method": {"name": "HSE06 supercell at one k-point, with the atoms held where r²SCAN left them after a search in PBEsol, and corrected for its size", "program": "VASP 6.6.1, with our DFT code for the band gap and the permittivities, and pydefect 0.10.1 for the correction"}, "notes": ["An electron that might trap itself beside it wasn't sought. Only the nearest neighbours are listed, so longer bonds may be left out.", "The remaining notes are on the crystal's structure and ground state.", "The gap in r²SCAN is typically 20 to 30% too narrow, by our tests."], "caution": "Some of these results are doubtful; see the notes after them.", "structure": {"cell": {"a": 4.643, "b": 8.49, "c": 8.692}, "sites": [["As", "4a", 0.1156, 0.0326, 0.284], ["As", "4a", 0.1221, 0.6528, 0.902], ["O", "4a", 0.0492, 0.0049, 0.4748], ["O", "4a", 0.0965, 0.3161, 0.5408], ["O", "4a", 0.1392, 0.1088, 0.7538], ["O", "4a", 0.1755, 0.52, 0.3306], ["O", "4a", 0.2109, 0.2233, 0.2525]], "relaxed_in": "r²SCAN", "starting_structure": "a measured one from the Crystallography Open Database"}, "values": {"host_band_gap_eV": 3.77, "stable_charges": [1, 0], "transition_levels": [{"charges": "+1/0", "above_valence_band_eV": 1.14, "below_conduction_band_eV": 2.62}]}, "ground_state": {"method": "r²SCAN", "program": "our DFT code", "energy_above_hull_meV_per_atom": 0, "magnetic_order": "none"}, "notes_on_the_results": {"notes": ["Charges from +2 to −2 were calculated, in a supercell of 84 atoms whose images lie 9.7 Å apart. There, at one mean-value k-point, away from Γ, VASP relaxed 17 defect structures with PBEsol, and then, with r²SCAN, the best at each charge that the defect held. A relaxation stops, often at its first step in the second functional, once it is predicted to gain under 4 meV more in the first or 8 meV in the second, and that gain is counted. One that runs out of steps may have up to 50 meV left. The size correction (after Kumagai and Oba) uses a static permittivity of 7.9 to 10.5 by axis. Of three sites it is on the one that is lowest at a charge of 0, by 0.07 and 0.94 eV in PBEsol. Its other charges were started only there, and on another site its levels may differ. Of the five sites that O has, only three were calculated.", "VASP then ran HSE06 on two of the defect's structures and on the perfect cell, with the atoms held. Those are the states that were stable in r²SCAN or might become so, and the hybrid hasn't tested any other charge. The valence-band top is the perfect cell's highest level, moved by r²SCAN's step from its k-point to the true top, and the gap of 3.8 eV is HSE06's by our DFT code.", "As the Fermi level rises through the gap, the defect's charge goes from +1 to 0. (+1/0) lies 1.14 eV above the valence-band top and 2.62 eV below the conduction-band bottom. No negative state was found to be stable in the gap.", "Counting from the valence-band top, the study from r²SCAN's energies, in the same gap, has (+1/0) at 1.32 eV.", "At a charge of 0, it has 2 As at 2.11 to 2.28 Å and 1 O at 2.51 Å, where O had 2 As at 1.70 to 1.84 Å and 1 O at 2.45 Å, and lies 0.6 Å off the site. At a charge of +1, with one unpaired electron and 75% of the atoms' spin on one S, it has 2 As at 2.21 to 2.41 Å and 1 O at 2.44 Å, where O had 2 As at 1.70 to 1.84 Å and 1 O at 2.45 Å, and lies 0.7 Å off the site.", "HSE06 often makes so wide a gap too narrow, by a few tenths of an eV or, in the widest, by over 2 eV, so levels may lie further from one edge or both than is given, and one just inside the true gap may be missed."], "on_the_method": {"known_error": "This sort of defect wasn't checked systematically, but donors' levels deeper than 0.1 eV were 0.3 eV from measured ones on average, and anion vacancies' 0.5 eV."}}, "run_times": {"this_property": ["Our DFT code, r²SCAN single point (28 atoms, 45 k-points): 20 s on 4 vCPUs (Intel Xeon).", "Our DFT code, HSE06 single point (28 atoms, 45 k-points): 86 s on 16 vCPUs (AMD EPYC).", "Our DFT code, r²SCAN single point with band energies (28 atoms, 72 k-points, bands at 4 k-points): 37 s on 4 vCPUs (Intel Xeon).", "Our DFT code, r²SCAN DFPT Γ-point phonons, permittivity and Born charges with their ground state (28 atoms, 54 k-points, further k-points of its own for the field's response): 2.8 min on 16 vCPUs (AMD EPYC).", "pydefect, finite-size charge corrections, 15 runs: 2 to 3 s each on 4 vCPUs (AMD EPYC), summing to 32 s.", "Its runs, timed or not, include those on the perfect crystal, and the semilocal search for the defect's structures."]}}